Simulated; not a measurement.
{"formula": "Cr2AlC", "space_group": "P6_3/mmc", "property": "the elastic constants, and the bulk, shear and Young's moduli", "method": {"name": "small strains, starting from the crystal as relaxed in AM05", "program": "VASP 6.6.1", "run_in": "AM05", "as_run": ["VASP strained the relaxed crystal, in AM05."], "in_general": "The cell is strained slightly along each independent direction, its atoms are relaxed, and the elastic constants are read from the stresses, in the ground state's own method and magnetic order. The moduli are Hill's means for a dense polycrystal at 0 K. They say how a perfect crystal gives at first, and nothing of when it yields or breaks. Our DFT code, VASP or ABINIT gives the forces and stresses, and our own scripts fit the constants to them. Outside our DFT code they also relax the atoms, and they correct VASP's stress for its cutoff."}, "notes": ["VASP strained the relaxed crystal, in AM05."], "values": {"bulk_modulus_in_GPa": 205, "shear_modulus_in_GPa": 148, "Young's_modulus_in_GPa": 358}, "structure": {"cell": {"a": 2.806, "c": 12.611}, "sites": [["Cr", "4f", "1/3", "2/3", 0.5844], ["Al", "2c", "1/3", "2/3", 0.25], ["C", "2a", 0, 0, 0]], "relaxed_in": "AM05", "starting_structure": "a calculated one from the Materials Project"}, "notes_on_the_results": {"notes": ["Elastic constants in GPa (atoms relaxed under strains of about 2%, x along a and y in the plane of a and b): C₁₁ = 401, C₁₂ = 91.4, C₁₃ = 118, C₃₃ = 388, C₄₄ = 150.", "A polycrystal, by Hill's mean: bulk modulus 205 GPa, shear modulus 148 GPa, Young's modulus 358 GPa, Poisson's ratio 0.21."]}, "run_times": {"this_calculation": ["The learned potential PET-OMat, finite-difference Hessian to precondition DFT's relaxation, 4 runs (8 atoms): 8 to 10 s each on 4 vCPUs (Intel Xeon), summing to 37 s.", "VASP, AM05 relaxation in a fixed cell for the elastic constants, 4 runs (8 atoms, 3,456 k-points, 3 steps): 6.2 to 48 min each on 16 vCPUs, summing to 81 min.", "Together these used 22 vCPU-hours."]}}